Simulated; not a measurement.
{"formula": "Sr2CaBiO6", "space_group": "P2_1/c", "property": "electric field gradients and quadrupole couplings", "method": {"name": "r²SCAN", "program": "dft", "known_error": "In our tests on 74 crystals, none a known magnet or with a U, 83 quadrupole couplings lay typically 10% from the measured ones, but small ones can be far off, and in four salts with nearly degenerate d orbitals Fe's Mössbauer splittings were mostly 1.6 to 3 times too large."}, "notes": ["The gradients are for atoms at rest. Vzz is the tensor's principal value of largest size. A coupling is the size of eQVzz/h, for the isotope's tabulated quadrupole moment Q (Stone, IAEA, INDC(NDS)-0833, 2021, and for Bi arXiv:2503.19488). A site's number counts its element's sites in the structure's order. The gradients are calculated with harder PAW data than usual, which can change the gradients at elements other than Bi by about a tenth.", "Spin–orbit coupling is left out, which can move the gradients at and beside Bi. In our tests it moved some heavy elements' by next to nothing, and Bi's in Bi₂Se₃ by over half.", "The gradients are those of the magnetic state, whose order, uneven filling of the orbitals or slight distortion can give a site a gradient or an asymmetry that the structure's symmetry forbids. Where it makes a site's atoms differ, the largest is given. An NQR line leaves out the hyperfine field of that order, which would split it.", "The remaining notes are on the crystal's structure and ground state.", "r²SCAN can give a metal moments that are too large, or that the real one lacks, and can choose the wrong order."], "caution": "Some of these results are doubtful; see the notes after them.", "values": {"sites": {"Sr": {"Vzz_1e21_V_per_m2": -4.1, "asymmetry": 0.47, "isotope": "87Sr", "quadrupole_coupling_size_MHz": 30.3, "highest_NQR_line_MHz": 4.95}, "Ca": {"Vzz_1e21_V_per_m2": -1.14, "asymmetry": 0.53, "isotope": "43Ca", "quadrupole_coupling_size_MHz": 1.13, "highest_NQR_line_MHz": 0.234}, "Bi": {"Vzz_1e21_V_per_m2": -6.93, "asymmetry": 0.56, "Vzz_axis": "at 17° to its shortest bond (to O)", "isotope": "209Bi", "quadrupole_coupling_size_MHz": 70.7, "highest_NQR_line_MHz": 11.5}, "O1": {"Vzz_1e21_V_per_m2": 8.29, "asymmetry": 0.05, "isotope": "17O", "quadrupole_coupling_size_MHz": 5.13, "highest_NQR_line_MHz": 1.54}, "O2": {"Vzz_1e21_V_per_m2": -6.14, "asymmetry": 0.79, "isotope": "17O", "quadrupole_coupling_size_MHz": 3.8, "highest_NQR_line_MHz": 1.04}, "O3": {"Vzz_1e21_V_per_m2": -6.93, "asymmetry": 0.76, "isotope": "17O", "quadrupole_coupling_size_MHz": 4.29, "highest_NQR_line_MHz": 1.18}}}, "structure": {"cell": {"a": 5.906, "b": 6.092, "c": 10.227, "beta": 124.63}, "sites": [["Sr", "4e", 0.2287, 0.051, 0.746], ["Ca", "2a", 0, 0, 0], ["Bi", "2d", 0.5, 0, 0.5], ["O", "4e", 0.1694, 0.1948, 0.4518], ["O", "4e", 0.2477, 0.7222, 0.4395], ["O", "4e", 0.3659, 0.041, 0.2627]], "relaxed_in": "r²SCAN", "starting_structure": "a calculated one from the Alexandria database"}, "ground_state": {"method": "r²SCAN", "program": "dft", "energy_above_hull_meV_per_atom": 76, "magnetic_order": "ferromagnetic"}, "notes_on_the_results": {"notes": ["By Löwdin's projections, Bi's p orbital along the axis of Vzz holds 0.57 electrons, and the two across it 0.56 each on average. These counts move charge from anions to cations, so they compare only between sites with like neighbours, and to about 0.03 electron. In our tests an imbalance of under 0.2 electron followed the gradient poorly.", "At Sr, Ca, O1, O2 and O3, a coarser mesh of k-points may change the gradient by up to a quarter, or by 0.04 × 10²¹ V/m² where it is small.", "The remaining notes are on the crystal's structure and ground state.", "The crystal's carriers and moments are those of holes in its anions' p bands. A functional without exact exchange spreads such holes too far, and so can a hybrid on the same symmetric structure. A real crystal would probably trap them, on single anions or in bonds between two, and not be a magnetic metal."]}, "run_times": {"this_property": ["r²SCAN single point with electric field gradients, 2 runs (20 atoms, spin-polarised, 800 eV cutoff): 1.7 min (294 k-points) and 3.9 min (640 k-points) on 16 vCPUs (AMD EPYC).", "r²SCAN single point (20 atoms, 294 k-points, spin-polarised): 82 s on 16 vCPUs (AMD EPYC).", "Together these used 1.8 vCPU-hours."]}}